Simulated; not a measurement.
{"formula": "K6Na14MgTl18", "space_group": "Pm-3", "property": "spin–orbit splittings at the band edges", "method": {"name": "r²SCAN with spin–orbit coupling", "program": "dft", "known_error": "In our tests on 11 semiconductors with no atom heavier than tellurium, r²SCAN's split-off energies were typically 5% under the measured ones (in Carrier and Wei, arXiv:cond-mat/0403409), while its gaps are usually too narrow, and its spin splittings have had only one test against measurement (Sakano et al., arXiv:1205.3005)."}, "notes": ["The bands, and so the gap, were made self-consistent with spin–orbit coupling, with no atom moved.", "The remaining notes are on the crystal's structure and ground state.", "With spin–orbit coupling a gap in r²SCAN is usually too narrow, so it needn't be nearer the real one than the gap without."], "caution": "The crystal's structure or ground state is in some doubt; see the notes after the results.", "values": {"r²SCAN_gap_without_the_coupling_eV": 0.23, "r²SCAN_gap_with_the_coupling_eV": 0.0}, "structure": {"cell": {"a": 10.607}, "sites": [["K", "6f", 0.1878, 0, 0.5], ["Na", "6g", 0.3316, 0.5, 0], ["Na", "8i", 0.2812, 0.2812, 0.2812], ["Mg", "1a", 0, 0, 0], ["Tl", "6h", 0.2796, 0.5, 0.5], ["Tl", "12j", 0, 0.1547, 0.2535]], "relaxed_in": "r²SCAN", "starting_structure": "a calculated one from the Materials Project"}, "ground_state": {"method": "r²SCAN", "program": "dft", "energy_above_hull_meV_per_atom": 0, "magnetic_order": "none"}, "notes_on_the_results": {"notes": ["With the coupling any gap is under 0.05 eV in this functional, so there are no band edges to tell of.", "The remaining notes are on the crystal's structure and ground state.", "In r²SCAN, a gap as narrow as this crystal's is often half the real one, or less.", "Spin–orbit coupling takes the ground state's density of states at the Fermi level from 0.00 to 0.03 per eV per atom."]}, "run_times": {"this_property": ["r²SCAN+SOC single point with band energies (39 atoms, 3×3×3 k-mesh, with a search for the band edges over many further k-points): 80 s on 16 vCPUs (Intel Xeon)."]}}